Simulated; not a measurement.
{"material": "amorphous Si₀.₆Mg₀.₄O₁.₆ on GaN", "family": "amorphous insulators on GaN and silicon carbide", "design": {"channel": "GaN", "host": "Si", "guest": "Mg", "share": 0.4, "nitrogen": 0}, "what": "one periodic stack of amorphous Si₀.₆Mg₀.₄O₁.₆ and GaN(0001), with two interfaces", "formula": "Ga120Mg20H18N120O89Si30", "method": "Quenched from the melt with the learned potential PET-MAD, and partly relaxed in r²SCAN with the channel's inner planes held. The barriers use this stack's line-up, HSE06 edges for the channel, and dielectric-dependent PBE0 edges for the vibrating glass. The channel is two mirrored halves, whose backs are capped with hydrogen and face each other across a gap.", "check_against_measurements": {"summary": "Barriers for holes were compared with 18 photoemission values from three groups, mostly of simple oxides on GaN. A change of insulator within one group's values was 0.63 eV off, against 1.03 eV for predicting no change, but among the metal oxides alone it was hardly better than predicting no change. Barriers for electrons failed the same check (1.6 eV off, no better than no change), and oxynitrides, the interface's own dipole and the other properties are unchecked.", "properties": {"barrier for holes": {"bar": "missed, with an error in a change of 0.63 eV, where 0.5 was allowed and predicting no change gives 1.03", "least_change_taken_as_resolved": "0.65 eV"}}, "failed": {"barrier for electrons": "an error in a change of 1.63 eV, against a bar of 0.50 and 1.60 for predicting no change"}}, "known_limit": "Against 12 measured cases on GaN and SiC, ten of this method's conduction edges were within about 0.8 eV, as often high as low. MgO's was about 3 eV too low, and that of an oxide of Al and Ti 1.5 eV too high. So a change in the barrier for electrons between insulators was no better than predicting none.", "caveats": ["By our own rule, a cell is partly crystallised if its cations' strongest Bragg peak is over half a perfect crystal's. Glassy ones have 0.15 to 0.4 of it, and some lie between.", "The hybrid's gaps of these glasses can miss those of real films by about 2 eV either way. Silica's is 9.9 eV against a measured 8.9 (Afanas'ev and Stesmans, 2000), and MgO's barriers on GaN are 2.3 eV for holes and 0.1 for electrons, against a measured 1.2 and 2.8 (Supardan and colleagues, 2019)."], "against_photoemission": "This very pair wasn't compared. In the check's SiO₂ on GaN, the barrier for holes is within 0.1 eV of the median of 2 series of measurements (whose values span 1.2 eV). This design may miss by another amount.", "quench_ps": 13.8, "partly_crystallised": false, "strongest_bragg_peak_of_the_cations": 0.242, "barriers_ev": {"electrons": 2.938, "holes": 1.911}, "r2scan_gap_at_one_k_point_ev": 1.07, "largest_force_left_ev_angstrom": 0.043, "structure_from_learned_potential": {"lattice_angstrom": [[9.567, 5.524, 0.0], [-9.567, 5.524, 0.0], [0.0, 0.0, 46.909]], "sites_fractional": [["Ga", 0.0013, 0.5093, 0.597], ["Ga", 0.1623, 0.8344, 0.5981], ["Ga", 0.9983, 0.0021, 0.5972], ["Ga", 0.1579, 0.33, 0.5968], ["Ga", 0.331, 0.6587, 0.6001], ["Ga", 0.3255, 0.1659, 0.6003], ["Ga", 0.4929, 0.5007, 0.592], ["Ga", 0.6621, 0.8452, 0.5998], ["Ga", 0.4932, 0.0097, 0.6019], ["Ga", 0.665, 0.339, 0.5983], ["Ga", 0.8309, 0.674, 0.5968], ["Ga", 0.8277, 0.1704, 0.5978], ["N", 0.171, 0.6703, 0.5846], ["N", 0.3258, 0.0022, 0.585], ["N", 0.1631, 0.1672, 0.5831], ["N", 0.3255, 0.4944, 0.5826], ["N", 0.4911, 0.8359, 0.5867], ["N", 0.4953, 0.3334, 0.5853], ["N", 0.6594, 0.673, 0.5852], ["N", 0.8317, 0.0045, 0.5846], ["N", 0.6618, 0.1716, 0.5846], ["N", 0.8321, 0.5061, 0.5845], ["N", 0.9963, 0.8352, 0.5837], ["N", 0.9942, 0.3385, 0.5844], ["Ga", 0.1681, 0.6676, 0.543], ["Ga", 0.3328, 0.0004, 0.5435], ["Ga", 0.1668, 0.1665, 0.5425], ["Ga", 0.331, 0.4995, 0.5414], ["Ga", 0.4982, 0.8341, 0.5442], ["Ga", 0.4988, 0.3312, 0.5426], ["Ga", 0.6669, 0.6692, 0.5424], ["Ga", 0.8335, 0.0008, 0.5429], ["Ga", 0.6654, 0.1665, 0.5432], ["Ga", 0.8333, 0.5004, 0.5427], ["Ga", 0.0005, 0.8342, 0.5424], ["Ga", 0.9988, 0.3336, 0.5427], ["N", 0.0, 0.5, 0.5291], ["N", 0.1667, 0.8333, 0.5291], ["N", 0.0, 0.0, 0.5291], ["N", 0.1667, 0.3333, 0.5291], ["N", 0.3333, 0.6667, 0.5291], ["N", 0.3333, 0.1667, 0.5291], ["N", 0.5, 0.5, 0.5291], ["N", 0.6667, 0.8333, 0.5291], ["N", 0.5, 0.0, 0.5291], ["N", 0.6667, 0.3333, 0.5291], ["N", 0.8333, 0.6667, 0.5291], ["N", 0.8333, 0.1667, 0.5291], ["Ga", 0.0, 0.5, 0.4874], ["Ga", 0.1667, 0.8333, 0.4874], ["Ga", 0.0, 0.0, 0.4874], ["Ga", 0.1667, 0.3333, 0.4874], ["Ga", 0.3333, 0.6667, 0.4874], ["Ga", 0.3333, 0.1667, 0.4874], ["Ga", 0.5, 0.5, 0.4874], ["Ga", 0.6667, 0.8333, 0.4874], ["Ga", 0.5, 0.0, 0.4874], ["Ga", 0.6667, 0.3333, 0.4874], ["Ga", 0.8333, 0.6667, 0.4874], ["Ga", 0.8333, 0.1667, 0.4874], ["N", 0.1667, 0.6667, 0.4737], ["N", 0.3333, 1.0, 0.4737], ["N", 0.1667, 0.1667, 0.4737], ["N", 0.3333, 0.5, 0.4737], ["N", 0.5, 0.8333, 0.4737], ["N", 0.5, 0.3333, 0.4737], ["N", 0.6667, 0.6667, 0.4737], ["N", 0.8333, 1.0, 0.4737], ["N", 0.6667, 0.1667, 0.4737], ["N", 0.8333, 0.5, 0.4737], ["N", 0.0, 0.8333, 0.4737], ["N", 1.0, 0.3333, 0.4737], ["Ga", 0.1667, 0.6667, 0.432], ["Ga", 0.3333, 1.0, 0.432], ["Ga", 0.1667, 0.1667, 0.432], ["Ga", 0.3333, 0.5, 0.432], ["Ga", 0.5, 0.8333, 0.432], ["Ga", 0.5, 0.3333, 0.432], ["Ga", 0.6667, 0.6667, 0.432], ["Ga", 0.8333, 1.0, 0.432], ["Ga", 0.6667, 0.1667, 0.432], ["Ga", 0.8333, 0.5, 0.432], ["Ga", 0.0, 0.8333, 0.432], ["Ga", 1.0, 0.3333, 0.432], ["N", 0.0, 0.5, 0.4184], ["N", 0.1667, 0.8333, 0.4184], ["N", 0.0, 0.0, 0.4184], ["N", 0.1667, 0.3333, 0.4184], ["N", 0.3333, 0.6667, 0.4184], ["N", 0.3333, 0.1667, 0.4184], ["N", 0.5, 0.5, 0.4184], ["N", 0.6667, 0.8333, 0.4184], ["N", 0.5, 0.0, 0.4184], ["N", 0.6667, 0.3333, 0.4184], ["N", 0.8333, 0.6667, 0.4184], ["N", 0.8333, 0.1667, 0.4184], ["Ga", 0.0, 0.5, 0.3767], ["Ga", 0.1667, 0.8333, 0.3767], ["Ga", 0.0, 0.0, 0.3767], ["Ga", 0.1667, 0.3333, 0.3767], ["Ga", 0.3333, 0.6667, 0.3767], ["Ga", 0.3333, 0.1667, 0.3767], ["Ga", 0.5, 0.5, 0.3767], ["Ga", 0.6667, 0.8333, 0.3767], ["Ga", 0.5, 0.0, 0.3767], ["Ga", 0.6667, 0.3333, 0.3767], ["Ga", 0.8333, 0.6667, 0.3767], ["Ga", 0.8333, 0.1667, 0.3767], ["N", 0.1667, 0.6667, 0.363], ["N", 0.3333, 1.0, 0.363], ["N", 0.1667, 0.1667, 0.363], ["N", 0.3333, 0.5, 0.363], ["N", 0.5, 0.8333, 0.363], ["N", 0.5, 0.3333, 0.363], ["N", 0.6667, 0.6667, 0.363], ["N", 0.8333, 1.0, 0.363], ["N", 0.6667, 0.1667, 0.363], ["N", 0.8333, 0.5, 0.363], ["N", 0.0, 0.8333, 0.363], ["N", 1.0, 0.3333, 0.363], ["H", 0.3333, 1.0, 0.3413], ["H", 0.1667, 0.1667, 0.3413], ["H", 0.3333, 0.5, 0.3413], ["H", 0.5, 0.8333, 0.3413], ["H", 0.6667, 0.6667, 0.3413], ["H", 0.6667, 0.1667, 0.3413], ["H", 0.8333, 0.5, 0.3413], ["H", 0.0, 0.8333, 0.3413], ["H", 1.0, 0.3333, 0.3413], ["Ga", 0.0029, 0.4972, 0.9984], ["Ga", 0.1673, 0.832, 0.0012], ["Ga", 0.0084, 0.0071, 0.9989], ["Ga", 0.1745, 0.3342, 0.9998], ["Ga", 0.3313, 0.6647, 0.9997], ["Ga", 0.337, 0.1656, 0.0025], ["Ga", 0.5028, 0.5023, 0.0001], ["Ga", 0.6604, 0.8312, 0.0001], ["Ga", 0.4971, 0.9982, 0.0021], ["Ga", 0.6727, 0.3382, 0.0007], ["Ga", 0.8358, 0.6697, 0.9984], ["Ga", 0.8332, 0.1614, 0.9991], ["N", 0.1665, 0.6645, 0.0135], ["N", 0.3329, 0.9996, 0.0155], ["N", 0.1724, 0.1691, 0.0149], ["N", 0.3354, 0.5014, 0.0143], ["N", 0.4946, 0.8321, 0.0149], ["N", 0.5026, 0.3351, 0.0133], ["N", 0.6714, 0.6696, 0.0135], ["N", 0.8341, 0.9965, 0.0122], ["N", 0.669, 0.1653, 0.0133], ["N", 0.8403, 0.5065, 0.0134], ["N", 0.001, 0.8364, 0.0124], ["N", 0.0014, 0.3276, 0.0121], ["Ga", 0.1669, 0.6659, 0.0551], ["Ga", 0.3332, 0.9998, 0.0564], ["Ga", 0.1671, 0.1671, 0.0558], ["Ga", 0.3336, 0.5002, 0.0554], ["Ga", 0.4988, 0.8326, 0.0559], ["Ga", 0.5006, 0.3341, 0.0554], ["Ga", 0.668, 0.6673, 0.055], ["Ga", 0.8336, 0.9995, 0.0547], ["Ga", 0.6674, 0.1666, 0.0552], ["Ga", 0.8351, 0.5018, 0.0549], ["Ga", 0.9996, 0.8337, 0.0547], ["Ga", 0.0003, 0.3326, 0.0546], ["N", 0.0, 0.5, 0.069], ["N", 0.1667, 0.8333, 0.069], ["N", 0.0, 0.0, 0.069], ["N", 0.1667, 0.3333, 0.069], ["N", 0.3333, 0.6667, 0.069], ["N", 0.3333, 0.1667, 0.069], ["N", 0.5, 0.5, 0.069], ["N", 0.6667, 0.8333, 0.069], ["N", 0.5, 0.0, 0.069], ["N", 0.6667, 0.3333, 0.069], ["N", 0.8333, 0.6667, 0.069], ["N", 0.8333, 0.1667, 0.069], ["Ga", 0.0, 0.5, 0.1107], ["Ga", 0.1667, 0.8333, 0.1107], ["Ga", 0.0, 0.0, 0.1107], ["Ga", 0.1667, 0.3333, 0.1107], ["Ga", 0.3333, 0.6667, 0.1107], ["Ga", 0.3333, 0.1667, 0.1107], ["Ga", 0.5, 0.5, 0.1107], ["Ga", 0.6667, 0.8333, 0.1107], ["Ga", 0.5, 0.0, 0.1107], ["Ga", 0.6667, 0.3333, 0.1107], ["Ga", 0.8333, 0.6667, 0.1107], ["Ga", 0.8333, 0.1667, 0.1107], ["N", 0.1667, 0.6667, 0.1244], ["N", 0.3333, 1.0, 0.1244], ["N", 0.1667, 0.1667, 0.1244], ["N", 0.3333, 0.5, 0.1244], ["N", 0.5, 0.8333, 0.1244], ["N", 0.5, 0.3333, 0.1244], ["N", 0.6667, 0.6667, 0.1244], ["N", 0.8333, 1.0, 0.1244], ["N", 0.6667, 0.1667, 0.1244], ["N", 0.8333, 0.5, 0.1244], ["N", 0.0, 0.8333, 0.1244], ["N", 1.0, 0.3333, 0.1244], ["Ga", 0.1667, 0.6667, 0.1661], ["Ga", 0.3333, 1.0, 0.1661], ["Ga", 0.1667, 0.1667, 0.1661], ["Ga", 0.3333, 0.5, 0.1661], ["Ga", 0.5, 0.8333, 0.1661], ["Ga", 0.5, 0.3333, 0.1661], ["Ga", 0.6667, 0.6667, 0.1661], ["Ga", 0.8333, 1.0, 0.1661], ["Ga", 0.6667, 0.1667, 0.1661], ["Ga", 0.8333, 0.5, 0.1661], ["Ga", 0.0, 0.8333, 0.1661], ["Ga", 1.0, 0.3333, 0.1661], ["N", 0.0, 0.5, 0.1797], ["N", 0.1667, 0.8333, 0.1797], ["N", 0.0, 0.0, 0.1797], ["N", 0.1667, 0.3333, 0.1797], ["N", 0.3333, 0.6667, 0.1797], ["N", 0.3333, 0.1667, 0.1797], ["N", 0.5, 0.5, 0.1797], ["N", 0.6667, 0.8333, 0.1797], ["N", 0.5, 0.0, 0.1797], ["N", 0.6667, 0.3333, 0.1797], ["N", 0.8333, 0.6667, 0.1797], ["N", 0.8333, 0.1667, 0.1797], ["Ga", 0.0, 0.5, 0.2215], ["Ga", 0.1667, 0.8333, 0.2215], ["Ga", 0.0, 0.0, 0.2215], ["Ga", 0.1667, 0.3333, 0.2215], ["Ga", 0.3333, 0.6667, 0.2215], ["Ga", 0.3333, 0.1667, 0.2215], ["Ga", 0.5, 0.5, 0.2215], ["Ga", 0.6667, 0.8333, 0.2215], ["Ga", 0.5, 0.0, 0.2215], ["Ga", 0.6667, 0.3333, 0.2215], ["Ga", 0.8333, 0.6667, 0.2215], ["Ga", 0.8333, 0.1667, 0.2215], ["N", 0.1667, 0.6667, 0.2351], ["N", 0.3333, 1.0, 0.2351], ["N", 0.1667, 0.1667, 0.2351], ["N", 0.3333, 0.5, 0.2351], ["N", 0.5, 0.8333, 0.2351], ["N", 0.5, 0.3333, 0.2351], ["N", 0.6667, 0.6667, 0.2351], ["N", 0.8333, 1.0, 0.2351], ["N", 0.6667, 0.1667, 0.2351], ["N", 0.8333, 0.5, 0.2351], ["N", 0.0, 0.8333, 0.2351], ["N", 1.0, 0.3333, 0.2351], ["H", 0.3333, 1.0, 0.2569], ["H", 0.1667, 0.1667, 0.2569], ["H", 0.3333, 0.5, 0.2569], ["H", 0.5, 0.8333, 0.2569], ["H", 0.6667, 0.6667, 0.2569], ["H", 0.6667, 0.1667, 0.2569], ["H", 0.8333, 0.5, 0.2569], ["H", 0.0, 0.8333, 0.2569], ["H", 1.0, 0.3333, 0.2569], ["O", 0.5048, 0.6655, 0.916], ["Si", 0.5626, 0.612, 0.6909], ["O", 0.9897, 0.737, 0.8252], ["O", 0.3235, 0.9562, 0.915], ["O", 0.054, 0.0674, 0.9615], ["O", 0.1576, 0.184, 0.6825], ["O", 0.9984, 0.2568, 0.826], ["Mg", 0.3044, 0.1314, 0.6897], ["O", 0.8398, 0.0652, 0.7852], ["O", 0.1295, 0.1749, 0.8608], ["Si", 0.4877, 0.6613, 0.9504], ["Si", 0.7231, 0.3027, 0.8894], ["Mg", 0.8532, 0.4954, 0.9436], ["O", 0.4273, 0.7141, 0.8216], ["O", 0.972, 0.9054, 0.7045], ["O", 0.8612, 0.0386, 0.6757], ["Mg", 0.8052, 0.9497, 0.714], ["O", 0.0119, 0.4886, 0.96], ["O", 0.8187, 0.2337, 0.8776], ["O", 0.1063, 0.0674, 0.7482], ["Si", 0.2252, 0.2274, 0.7553], ["Si", 0.5087, 0.3462, 0.7225], ["Si", 0.2868, 0.5683, 0.6683], ["Si", 0.5915, 0.2078, 0.7669], ["O", 0.8059, 0.1789, 0.6374], ["O", 0.4668, 0.8633, 0.7785], ["O", 0.1958, 0.8531, 0.9628], ["Si", 0.1099, 0.6764, 0.6557], ["O", 0.6037, 0.175, 0.9081], ["Mg", 0.4887, 0.991, 0.8922], ["O", 0.2915, 0.1899, 0.6377], ["O", 0.5673, 0.5172, 0.7193], ["O", 0.0979, 0.2735, 0.634], ["O", 0.1448, 0.4372, 0.6805], ["O", 0.6717, 0.3873, 0.637], ["O", 0.1134, 0.9088, 0.8672], ["Si", 0.4807, 0.7842, 0.8525], ["Mg", 0.3617, 0.1917, 0.8133], ["Si", 0.4802, 0.7221, 0.7887], ["O", 0.4256, 0.3318, 0.8434], ["Mg", 0.0044, 0.6156, 0.7586], ["Si", 0.1385, 0.1628, 0.6487], ["Mg", 0.1361, 0.8023, 0.9001], ["O", 0.2269, 0.1949, 0.9142], ["O", 0.7477, 0.2285, 0.7645], ["O", 0.1775, 0.3487, 0.7474], ["Si", 0.5852, 0.4236, 0.8539], ["Mg", 0.4222, 0.9316, 0.6737], ["O", 0.5177, 0.5419, 0.9621], ["Mg", 0.0784, 0.2732, 0.7081], ["Si", 0.2044, 0.5697, 0.8803], ["O", 0.3501, 0.7187, 0.8745], ["Mg", 0.7467, 0.6081, 0.7509], ["O", 0.5887, 0.8143, 0.9639], ["O", 0.6953, 0.3448, 0.963], ["O", 0.693, 0.7648, 0.6932], ["O", 0.2672, 0.7107, 0.6671], ["O", 0.1075, 0.4685, 0.792], ["Si", 0.6066, 0.6608, 0.8919], ["Si", 0.807, 0.016, 0.9347], ["Mg", 0.8818, 0.8663, 0.6669], ["O", 0.0058, 0.9874, 0.8212], ["O", 0.9098, 0.1582, 0.7306], ["O", 0.5505, 0.5017, 0.8807], ["O", 0.627, 0.0436, 0.6791], ["O", 0.6363, 0.315, 0.8627], ["Si", 0.8222, 0.0948, 0.885], ["O", 0.6675, 0.9752, 0.741], ["Si", 0.0359, 0.4195, 0.8232], ["O", 0.515, 0.9463, 0.8511], ["O", 0.3302, 0.6321, 0.9595], ["O", 0.7714, 0.5508, 0.6825], ["Si", 0.7011, 0.5324, 0.6522], ["O", 0.7598, 0.7123, 0.9047], ["Mg", 0.2111, 0.7888, 0.7153], ["O", 0.8555, 0.0324, 0.8571], ["O", 0.4912, 0.0705, 0.7475], ["Si", 0.8788, 0.5111, 0.6975], ["Si", 0.0954, 0.9024, 0.8332], ["Mg", 0.8241, 0.8883, 0.7891], ["O", 0.6909, 0.9871, 0.9073], ["O", 0.791, 0.1148, 0.9583], ["O", 0.1406, 0.5087, 0.849], ["O", 0.6005, 0.7538, 0.8653], ["O", 0.4747, 0.0224, 0.9627], ["O", 0.8188, 0.8858, 0.9456], ["Si", 0.0173, 0.9013, 0.7367], ["Si", 0.5019, 0.9288, 0.7445], ["O", 0.4102, 0.5985, 0.6905], ["Si", 0.804, 0.1187, 0.7569], ["O", 0.2832, 0.2545, 0.7862], ["O", 0.0949, 0.8135, 0.7443], ["O", 0.1458, 0.578, 0.7427], ["O", 0.5586, 0.5334, 0.6603], ["Mg", 0.0804, 0.034, 0.8931], ["O", 0.523, 0.172, 0.7985], ["O", 0.5879, 0.3416, 0.7519], ["O", 0.2168, 0.3331, 0.9609], ["O", 0.2292, 0.4566, 0.8973], ["O", 0.8655, 0.8242, 0.7537], ["O", 0.0335, 0.645, 0.6868], ["O", 0.1261, 0.8014, 0.6364], ["O", 0.859, 0.5334, 0.7302], ["O", 0.6302, 0.7388, 0.7868], ["O", 0.9343, 0.1048, 0.9104], ["Mg", 0.6489, 0.1721, 0.9469], ["O", 0.8459, 0.363, 0.6843], ["O", 0.4043, 0.8286, 0.7207], ["O", 0.7167, 0.5392, 0.8344], ["O", 0.844, 0.5789, 0.784], ["O", 0.1267, 0.6194, 0.9026], ["O", 0.5185, 0.2703, 0.6942], ["O", 0.3403, 0.2601, 0.7291], ["O", 0.8497, 0.6698, 0.957], ["Mg", 0.2926, 0.3297, 0.88], ["Si", 0.863, 0.5764, 0.8177], ["Si", 0.1996, 0.4975, 0.7625], ["O", 0.808, 0.6784, 0.6358], ["Mg", 0.9742, 0.3449, 0.6563], ["Mg", 0.4356, 0.9747, 0.8128], ["Si", 0.1991, 0.1878, 0.9478], ["O", 0.0199, 0.0051, 0.6368], ["O", 0.6703, 0.8928, 0.6374], ["Mg", 0.1623, 0.5046, 0.936], ["Si", 0.8661, 0.7806, 0.9319], ["O", 0.3639, 0.588, 0.7712], ["O", 0.3286, 0.5719, 0.6348], ["O", 0.0186, 0.8642, 0.9188], ["Si", 0.3241, 0.9876, 0.9487], ["O", 0.486, 0.0608, 0.6378], ["O", 0.9122, 0.4608, 0.8251], ["O", 0.8154, 0.4449, 0.905], ["O", 0.3157, 0.1354, 0.9603], ["Mg", 0.6377, 0.2264, 0.6669], ["O", 0.2509, 0.9767, 0.8187], ["Si", 0.0031, 0.1218, 0.8386], ["O", 0.0284, 0.5287, 0.637], ["O", 0.2772, 0.9513, 0.6908], ["Si", 0.7349, 0.0318, 0.6578]]}, "structure_after_r2scan": {"lattice_angstrom": [[9.567, 5.524, 0.0], [-9.567, 5.524, 0.0], [0.0, 0.0, 46.909]], "sites_fractional": [["Ga", 0.0035, 0.5072, 0.5973], ["Ga", 0.1641, 0.8323, 0.5987], ["Ga", 0.0007, 0.0001, 0.5974], ["Ga", 0.1591, 0.3269, 0.5968], ["Ga", 0.3334, 0.6563, 0.6], ["Ga", 0.3282, 0.1655, 0.5994], ["Ga", 0.4932, 0.4996, 0.5936], ["Ga", 0.6644, 0.8425, 0.6], ["Ga", 0.4945, 0.006, 0.6025], ["Ga", 0.6671, 0.3367, 0.5981], ["Ga", 0.8324, 0.671, 0.597], ["Ga", 0.8287, 0.1671, 0.5981], ["N", 0.173, 0.6687, 0.5848], ["N", 0.3279, 0.0003, 0.5853], ["N", 0.1643, 0.1651, 0.5828], ["N", 0.326, 0.4919, 0.5825], ["N", 0.4936, 0.8335, 0.5868], ["N", 0.4981, 0.3338, 0.5852], ["N", 0.661, 0.6706, 0.5855], ["N", 0.8338, 0.0027, 0.5847], ["N", 0.6631, 0.1689, 0.5848], ["N", 0.8345, 0.5042, 0.5844], ["N", 0.9982, 0.8329, 0.5839], ["N", 0.9953, 0.3359, 0.5846], ["Ga", 0.1685, 0.6676, 0.5432], ["Ga", 0.333, 0.9999, 0.5438], ["Ga", 0.1667, 0.1663, 0.5423], ["Ga", 0.3314, 0.4992, 0.5416], ["Ga", 0.4985, 0.8339, 0.5444], ["Ga", 0.4992, 0.3319, 0.5428], ["Ga", 0.6666, 0.6687, 0.5428], ["Ga", 0.8338, 0.0006, 0.5431], ["Ga", 0.6655, 0.1661, 0.5434], ["Ga", 0.8338, 0.5003, 0.5428], ["Ga", 0.0007, 0.8339, 0.5427], ["Ga", 0.9989, 0.3334, 0.5429], ["N", 0.0, 0.5, 0.5291], ["N", 0.1667, 0.8333, 0.5291], ["N", 0.0, 0.0, 0.5291], ["N", 0.1667, 0.3333, 0.5291], ["N", 0.3333, 0.6667, 0.5291], ["N", 0.3333, 0.1667, 0.5291], ["N", 0.5, 0.5, 0.5291], ["N", 0.6667, 0.8333, 0.5291], ["N", 0.5, 0.0, 0.5291], ["N", 0.6667, 0.3333, 0.5291], ["N", 0.8333, 0.6667, 0.5291], ["N", 0.8333, 0.1667, 0.5291], ["Ga", 0.0, 0.5, 0.4874], ["Ga", 0.1667, 0.8333, 0.4874], ["Ga", 0.0, 0.0, 0.4874], ["Ga", 0.1667, 0.3333, 0.4874], ["Ga", 0.3333, 0.6667, 0.4874], ["Ga", 0.3333, 0.1667, 0.4874], ["Ga", 0.5, 0.5, 0.4874], ["Ga", 0.6667, 0.8333, 0.4874], ["Ga", 0.5, 0.0, 0.4874], ["Ga", 0.6667, 0.3333, 0.4874], ["Ga", 0.8333, 0.6667, 0.4874], ["Ga", 0.8333, 0.1667, 0.4874], ["N", 0.1667, 0.6667, 0.4737], ["N", 0.3333, 1.0, 0.4737], ["N", 0.1667, 0.1667, 0.4737], ["N", 0.3333, 0.5, 0.4737], ["N", 0.5, 0.8333, 0.4737], ["N", 0.5, 0.3333, 0.4737], ["N", 0.6667, 0.6667, 0.4737], ["N", 0.8333, 1.0, 0.4737], ["N", 0.6667, 0.1667, 0.4737], ["N", 0.8333, 0.5, 0.4737], ["N", 0.0, 0.8333, 0.4737], ["N", 1.0, 0.3333, 0.4737], ["Ga", 0.1667, 0.6667, 0.432], ["Ga", 0.3333, 1.0, 0.432], ["Ga", 0.1667, 0.1667, 0.432], ["Ga", 0.3333, 0.5, 0.432], ["Ga", 0.5, 0.8333, 0.432], ["Ga", 0.5, 0.3333, 0.432], ["Ga", 0.6667, 0.6667, 0.432], ["Ga", 0.8333, 1.0, 0.432], ["Ga", 0.6667, 0.1667, 0.432], ["Ga", 0.8333, 0.5, 0.432], ["Ga", 0.0, 0.8333, 0.432], ["Ga", 1.0, 0.3333, 0.432], ["N", 0.0, 0.5, 0.4184], ["N", 0.1667, 0.8333, 0.4184], ["N", 0.0, 0.0, 0.4184], ["N", 0.1667, 0.3333, 0.4184], ["N", 0.3333, 0.6667, 0.4184], ["N", 0.3333, 0.1667, 0.4184], ["N", 0.5, 0.5, 0.4184], ["N", 0.6667, 0.8333, 0.4184], ["N", 0.5, 0.0, 0.4184], ["N", 0.6667, 0.3333, 0.4184], ["N", 0.8333, 0.6667, 0.4184], ["N", 0.8333, 0.1667, 0.4184], ["Ga", 0.0, 0.5, 0.3767], ["Ga", 0.1667, 0.8333, 0.3767], ["Ga", 0.0, 0.0, 0.3767], ["Ga", 0.1667, 0.3333, 0.3767], ["Ga", 0.3333, 0.6667, 0.3767], ["Ga", 0.3333, 0.1667, 0.3767], ["Ga", 0.5, 0.5, 0.3767], ["Ga", 0.6667, 0.8333, 0.3767], ["Ga", 0.5, 0.0, 0.3767], ["Ga", 0.6667, 0.3333, 0.3767], ["Ga", 0.8333, 0.6667, 0.3767], ["Ga", 0.8333, 0.1667, 0.3767], ["N", 0.1667, 0.6667, 0.363], ["N", 0.3333, 1.0, 0.363], ["N", 0.1667, 0.1667, 0.363], ["N", 0.3333, 0.5, 0.363], ["N", 0.5, 0.8333, 0.363], ["N", 0.5, 0.3333, 0.363], ["N", 0.6667, 0.6667, 0.363], ["N", 0.8333, 1.0, 0.363], ["N", 0.6667, 0.1667, 0.363], ["N", 0.8333, 0.5, 0.363], ["N", 0.0, 0.8333, 0.363], ["N", 1.0, 0.3333, 0.363], ["H", 0.3333, 1.0, 0.3413], ["H", 0.1667, 0.1667, 0.3413], ["H", 0.3333, 0.5, 0.3413], ["H", 0.5, 0.8333, 0.3413], ["H", 0.6667, 0.6667, 0.3413], ["H", 0.6667, 0.1667, 0.3413], ["H", 0.8333, 0.5, 0.3413], ["H", 0.0, 0.8333, 0.3413], ["H", 1.0, 0.3333, 0.3413], ["Ga", 0.0042, 0.4967, 0.9982], ["Ga", 0.1686, 0.8311, 0.0011], ["Ga", 0.0093, 0.0063, 0.9988], ["Ga", 0.1761, 0.3331, 0.9996], ["Ga", 0.3324, 0.6638, 0.9993], ["Ga", 0.3373, 0.1641, 0.0024], ["Ga", 0.5031, 0.501, 0.0001], ["Ga", 0.6614, 0.8296, 0.0], ["Ga", 0.4983, 0.9975, 0.002], ["Ga", 0.6733, 0.337, 0.0005], ["Ga", 0.8368, 0.6689, 0.9984], ["Ga", 0.8343, 0.1603, 0.9989], ["N", 0.1679, 0.6638, 0.0134], ["N", 0.3342, 0.999, 0.0155], ["N", 0.1733, 0.1679, 0.015], ["N", 0.3362, 0.5009, 0.0143], ["N", 0.4957, 0.8313, 0.0147], ["N", 0.5032, 0.3338, 0.0132], ["N", 0.6722, 0.6683, 0.0135], ["N", 0.835, 0.9955, 0.0122], ["N", 0.6703, 0.1644, 0.0133], ["N", 0.8411, 0.5056, 0.0133], ["N", 0.0023, 0.8358, 0.0123], ["N", 0.0026, 0.3268, 0.0119], ["Ga", 0.1671, 0.6658, 0.055], ["Ga", 0.3333, 0.9998, 0.0564], ["Ga", 0.1672, 0.1671, 0.0558], ["Ga", 0.3335, 0.5003, 0.0553], ["Ga", 0.4987, 0.8325, 0.0557], ["Ga", 0.5005, 0.3339, 0.0553], ["Ga", 0.6681, 0.6671, 0.055], ["Ga", 0.8336, 0.9994, 0.0546], ["Ga", 0.6676, 0.1665, 0.0552], ["Ga", 0.8352, 0.5018, 0.0548], ["Ga", 0.9997, 0.8336, 0.0546], ["Ga", 0.0004, 0.3325, 0.0544], ["N", 0.0, 0.5, 0.069], ["N", 0.1667, 0.8333, 0.069], ["N", 0.0, 0.0, 0.069], ["N", 0.1667, 0.3333, 0.069], ["N", 0.3333, 0.6667, 0.069], ["N", 0.3333, 0.1667, 0.069], ["N", 0.5, 0.5, 0.069], ["N", 0.6667, 0.8333, 0.069], ["N", 0.5, 0.0, 0.069], ["N", 0.6667, 0.3333, 0.069], ["N", 0.8333, 0.6667, 0.069], ["N", 0.8333, 0.1667, 0.069], ["Ga", 0.0, 0.5, 0.1107], ["Ga", 0.1667, 0.8333, 0.1107], ["Ga", 0.0, 0.0, 0.1107], ["Ga", 0.1667, 0.3333, 0.1107], ["Ga", 0.3333, 0.6667, 0.1107], ["Ga", 0.3333, 0.1667, 0.1107], ["Ga", 0.5, 0.5, 0.1107], ["Ga", 0.6667, 0.8333, 0.1107], ["Ga", 0.5, 0.0, 0.1107], ["Ga", 0.6667, 0.3333, 0.1107], ["Ga", 0.8333, 0.6667, 0.1107], ["Ga", 0.8333, 0.1667, 0.1107], ["N", 0.1667, 0.6667, 0.1244], ["N", 0.3333, 1.0, 0.1244], ["N", 0.1667, 0.1667, 0.1244], ["N", 0.3333, 0.5, 0.1244], ["N", 0.5, 0.8333, 0.1244], ["N", 0.5, 0.3333, 0.1244], ["N", 0.6667, 0.6667, 0.1244], ["N", 0.8333, 1.0, 0.1244], ["N", 0.6667, 0.1667, 0.1244], ["N", 0.8333, 0.5, 0.1244], ["N", 0.0, 0.8333, 0.1244], ["N", 1.0, 0.3333, 0.1244], ["Ga", 0.1667, 0.6667, 0.1661], ["Ga", 0.3333, 1.0, 0.1661], ["Ga", 0.1667, 0.1667, 0.1661], ["Ga", 0.3333, 0.5, 0.1661], ["Ga", 0.5, 0.8333, 0.1661], ["Ga", 0.5, 0.3333, 0.1661], ["Ga", 0.6667, 0.6667, 0.1661], ["Ga", 0.8333, 1.0, 0.1661], ["Ga", 0.6667, 0.1667, 0.1661], ["Ga", 0.8333, 0.5, 0.1661], ["Ga", 0.0, 0.8333, 0.1661], ["Ga", 1.0, 0.3333, 0.1661], ["N", 0.0, 0.5, 0.1797], ["N", 0.1667, 0.8333, 0.1797], ["N", 0.0, 0.0, 0.1797], ["N", 0.1667, 0.3333, 0.1797], ["N", 0.3333, 0.6667, 0.1797], ["N", 0.3333, 0.1667, 0.1797], ["N", 0.5, 0.5, 0.1797], ["N", 0.6667, 0.8333, 0.1797], ["N", 0.5, 0.0, 0.1797], ["N", 0.6667, 0.3333, 0.1797], ["N", 0.8333, 0.6667, 0.1797], ["N", 0.8333, 0.1667, 0.1797], ["Ga", 0.0, 0.5, 0.2215], ["Ga", 0.1667, 0.8333, 0.2215], ["Ga", 0.0, 0.0, 0.2215], ["Ga", 0.1667, 0.3333, 0.2215], ["Ga", 0.3333, 0.6667, 0.2215], ["Ga", 0.3333, 0.1667, 0.2215], ["Ga", 0.5, 0.5, 0.2215], ["Ga", 0.6667, 0.8333, 0.2215], ["Ga", 0.5, 0.0, 0.2215], ["Ga", 0.6667, 0.3333, 0.2215], ["Ga", 0.8333, 0.6667, 0.2215], ["Ga", 0.8333, 0.1667, 0.2215], ["N", 0.1667, 0.6667, 0.2351], ["N", 0.3333, 1.0, 0.2351], ["N", 0.1667, 0.1667, 0.2351], ["N", 0.3333, 0.5, 0.2351], ["N", 0.5, 0.8333, 0.2351], ["N", 0.5, 0.3333, 0.2351], ["N", 0.6667, 0.6667, 0.2351], ["N", 0.8333, 1.0, 0.2351], ["N", 0.6667, 0.1667, 0.2351], ["N", 0.8333, 0.5, 0.2351], ["N", 0.0, 0.8333, 0.2351], ["N", 1.0, 0.3333, 0.2351], ["H", 0.3333, 1.0, 0.2569], ["H", 0.1667, 0.1667, 0.2569], ["H", 0.3333, 0.5, 0.2569], ["H", 0.5, 0.8333, 0.2569], ["H", 0.6667, 0.6667, 0.2569], ["H", 0.6667, 0.1667, 0.2569], ["H", 0.8333, 0.5, 0.2569], ["H", 0.0, 0.8333, 0.2569], ["H", 1.0, 0.3333, 0.2569], ["O", 0.508, 0.6603, 0.9159], ["Si", 0.5711, 0.6051, 0.691], ["O", 0.997, 0.7332, 0.8253], ["O", 0.3278, 0.9544, 0.9148], ["O", 0.0576, 0.0645, 0.9615], ["O", 0.1664, 0.1786, 0.6825], ["O", 0.0072, 0.2553, 0.8258], ["Mg", 0.3044, 0.1171, 0.692], ["O", 0.85, 0.0587, 0.7858], ["O", 0.1362, 0.1719, 0.8605], ["Si", 0.4893, 0.6568, 0.9501], ["Si", 0.7297, 0.2986, 0.8887], ["Mg", 0.8536, 0.4935, 0.9434], ["O", 0.4377, 0.708, 0.8218], ["O", 0.9852, 0.8994, 0.7045], ["O", 0.8699, 0.0318, 0.6761], ["Mg", 0.8157, 0.9412, 0.7146], ["O", 0.0146, 0.4905, 0.9598], ["O", 0.8252, 0.2303, 0.8769], ["O", 0.116, 0.0596, 0.7483], ["Si", 0.2311, 0.2204, 0.7558], ["Si", 0.5154, 0.3378, 0.7226], ["Si", 0.2966, 0.5639, 0.6681], ["Si", 0.6002, 0.2004, 0.7668], ["O", 0.8116, 0.1722, 0.6378], ["O", 0.4717, 0.8533, 0.7781], ["O", 0.201, 0.8508, 0.9629], ["Si", 0.117, 0.6715, 0.6561], ["O", 0.6094, 0.1704, 0.9073], ["Mg", 0.4922, 0.9869, 0.8915], ["O", 0.2995, 0.191, 0.6367], ["O", 0.5738, 0.5085, 0.7191], ["O", 0.1041, 0.2702, 0.6342], ["O", 0.1551, 0.4323, 0.6802], ["O", 0.6785, 0.3801, 0.637], ["O", 0.1192, 0.9064, 0.8671], ["Si", 0.4888, 0.7809, 0.8523], ["Mg", 0.3705, 0.1877, 0.8133], ["Si", 0.487, 0.7138, 0.7886], ["O", 0.4331, 0.3289, 0.8432], ["Mg", 0.0111, 0.6046, 0.7593], ["Si", 0.1477, 0.1607, 0.6486], ["Mg", 0.1397, 0.8001, 0.8996], ["O", 0.2312, 0.1921, 0.9143], ["O", 0.7566, 0.2211, 0.7649], ["O", 0.1834, 0.3417, 0.7475], ["Si", 0.592, 0.4216, 0.8537], ["Mg", 0.4302, 0.9229, 0.6757], ["O", 0.5178, 0.5369, 0.9622], ["Mg", 0.0851, 0.2668, 0.708], ["Si", 0.2103, 0.5677, 0.8793], ["O", 0.3576, 0.7158, 0.8742], ["Mg", 0.7554, 0.6024, 0.7506], ["O", 0.591, 0.8092, 0.9638], ["O", 0.6976, 0.3424, 0.9629], ["O", 0.7035, 0.7566, 0.6934], ["O", 0.2742, 0.704, 0.667], ["O", 0.1068, 0.465, 0.7908], ["Si", 0.6116, 0.657, 0.892], ["Si", 0.813, 0.0163, 0.9342], ["Mg", 0.8944, 0.8618, 0.6671], ["O", 0.0145, 0.9836, 0.8211], ["O", 0.9191, 0.1506, 0.7311], ["O", 0.557, 0.4986, 0.8808], ["O", 0.6364, 0.0372, 0.6801], ["O", 0.6437, 0.3133, 0.8624], ["Si", 0.8294, 0.092, 0.8844], ["O", 0.6774, 0.9674, 0.7418], ["Si", 0.0414, 0.4164, 0.8227], ["O", 0.5228, 0.9426, 0.8507], ["O", 0.332, 0.6294, 0.9591], ["O", 0.7787, 0.5399, 0.6826], ["Si", 0.7088, 0.5249, 0.6524], ["O", 0.7648, 0.7098, 0.905], ["Mg", 0.2182, 0.7759, 0.7167], ["O", 0.8636, 0.0291, 0.8567], ["O", 0.501, 0.0627, 0.7474], ["Si", 0.8868, 0.502, 0.6978], ["Si", 0.1024, 0.8989, 0.833], ["Mg", 0.8309, 0.8797, 0.7887], ["O", 0.6979, 0.9841, 0.9066], ["O", 0.7954, 0.1142, 0.9578], ["O", 0.1502, 0.5101, 0.8476], ["O", 0.6087, 0.7519, 0.8656], ["O", 0.4788, 0.0213, 0.9625], ["O", 0.8231, 0.8858, 0.9456], ["Si", 0.027, 0.8935, 0.7369], ["Si", 0.512, 0.9215, 0.7444], ["O", 0.4203, 0.5951, 0.6904], ["Si", 0.8134, 0.1116, 0.7575], ["O", 0.2859, 0.2474, 0.787], ["O", 0.1019, 0.804, 0.7453], ["O", 0.157, 0.5744, 0.7417], ["O", 0.5663, 0.5255, 0.6605], ["Mg", 0.0869, 0.032, 0.8927], ["O", 0.5297, 0.1651, 0.7982], ["O", 0.5965, 0.3336, 0.7516], ["O", 0.2214, 0.3292, 0.9613], ["O", 0.2318, 0.4537, 0.8967], ["O", 0.8729, 0.8188, 0.753], ["O", 0.0406, 0.6359, 0.6872], ["O", 0.13, 0.7957, 0.6369], ["O", 0.8672, 0.5248, 0.7305], ["O", 0.6368, 0.7307, 0.7859], ["O", 0.9412, 0.1051, 0.9102], ["Mg", 0.6525, 0.171, 0.9464], ["O", 0.8553, 0.3544, 0.6847], ["O", 0.4163, 0.823, 0.7202], ["O", 0.7244, 0.5385, 0.8347], ["O", 0.8502, 0.5748, 0.7842], ["O", 0.1318, 0.6185, 0.9013], ["O", 0.5226, 0.2592, 0.6946], ["O", 0.3478, 0.2538, 0.73], ["O", 0.8523, 0.669, 0.9572], ["Mg", 0.2976, 0.3276, 0.8799], ["Si", 0.8696, 0.5731, 0.8179], ["Si", 0.2056, 0.491, 0.7622], ["O", 0.8149, 0.6712, 0.6361], ["Mg", 0.9826, 0.3397, 0.6563], ["Mg", 0.4403, 0.9679, 0.8122], ["Si", 0.2028, 0.1849, 0.9477], ["O", 0.0287, 0.0028, 0.6366], ["O", 0.6785, 0.8872, 0.6378], ["Mg", 0.1635, 0.5085, 0.9348], ["Si", 0.8705, 0.7804, 0.932], ["O", 0.3678, 0.5777, 0.7721], ["O", 0.3422, 0.5716, 0.6346], ["O", 0.023, 0.8626, 0.9188], ["Si", 0.3279, 0.9855, 0.9485], ["O", 0.491, 0.049, 0.639], ["O", 0.9172, 0.4564, 0.8254], ["O", 0.8224, 0.4383, 0.9052], ["O", 0.3184, 0.1317, 0.9603], ["Mg", 0.6417, 0.2161, 0.6671], ["O", 0.2584, 0.9717, 0.8189], ["Si", 0.0111, 0.1189, 0.8379], ["O", 0.0355, 0.5241, 0.6371], ["O", 0.2809, 0.9386, 0.6921], ["Si", 0.7429, 0.0253, 0.6584]]}, "definitions": "The barrier for holes is the channel's valence edge less the insulator's, and that for electrons is the insulator's conduction edge less the channel's. By our own rule, the glass's valence edge passes over one filled level for every 20 anions, which in oxides usually puts it 0.2 to 0.7 eV under the highest, and with nitrogen can put it further. Its conduction edge passes over up to as many empty levels that are spread over fewer than ten atoms.", "run_times": ["r²SCAN and HSE06 on the channel's crystal (4 atoms): 11 s on 16 vCPUs (Intel Xeon).", "melt, quench and vibrations of the glass with PET-MAD, 6 runs (117 atoms): 1,470 to 2,475 s each on 4 vCPUs (AMD EPYC, Intel Xeon).", "r²SCAN relaxation of the glass in the DFT code, 6 runs (117 atoms): 83 to 596 s each on 16 vCPUs (AMD EPYC, Intel Xeon).", "levels of the glass in the DFT code, once with HSE06 and twice with dielectric-dependent PBE0, 6 runs (117 atoms): 192 to 571 s each on 16 vCPUs (AMD EPYC, Intel Xeon).", "melt and quench of the insulator on the channel with PET-MAD, 10 runs (307 atoms): 1,361 to 2,527 s each on 16 vCPUs (AMD EPYC, Intel Xeon).", "r²SCAN relaxation of the stack in the DFT code, 10 runs (397 atoms): 345 to 885 s each on 16 vCPUs (AMD EPYC, Intel Xeon)."]}